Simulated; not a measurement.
{"formula": "H4B2O4", "space_group": "P2_1/c", "property": "relaxed structure and ground state", "method": {"name": "PBE", "program": "dft", "in_general": "The crystal is relaxed with density functional theory in a plane-wave PAW code, using PBE, a GGA functional, with spin. DFT starts from a learned potential's guess (PET-MAD or PET-OMat) where that lies near the starting structure, and from the starting structure too where the guess goes far. A few collinear magnetic orders are tried wherever a moment survives, and the relaxation keeps the starting symmetry unless such an order lowers it. All this is at 0 K, for perfectly ordered crystals, without zero-point energy, spin–orbit coupling, a Hubbard U or long-range dispersion forces."}, "notes": ["Its formula, as written here, counts as 2 formula units."], "caution": "Some of these results are doubtful; see the notes after them.", "structure": {"cell": {"a": 9.119, "b": 7.673, "c": 8.398, "beta": 128.22}, "sites": [["H", "4e", 0.064, 0.2013, 0.0633], ["H", "4e", 0.2015, 0.5638, 0.7012], ["H", "4e", 0.3411, 0.6195, 0.3379], ["H", "4e", 0.38, 0.1601, 0.8815], ["B", "4e", 0.0829, 0.5765, 0.0822], ["B", "4e", 0.4232, 0.0827, 0.4241], ["O", "4e", 0.0573, 0.7458, 0.5576], ["O", "4e", 0.2453, 0.0573, 0.2468], ["O", "4e", 0.2549, 0.5221, 0.2512], ["O", "4e", 0.4771, 0.2465, 0.9792]], "relaxed_in": "PBE", "starting_structure": "a measured one from the Crystallography Open Database", "before_relaxation": {"space_group": "P2_1/c", "cell": {"a": 7.409, "b": 7.666, "c": 7.042, "beta": 116.04}, "sites": [["H", "4e", 0.048, 0.211, 0.042], ["H", "4e", 0.208, 0.546, 0.708], ["H", "4e", 0.328, 0.605, 0.334], ["H", "4e", 0.392, 0.176, 0.901], ["B", "4e", 0.08, 0.5763, 0.0839], ["B", "4e", 0.4235, 0.0816, 0.4243], ["O", "4e", 0.0537, 0.7468, 0.5591], ["O", "4e", 0.2462, 0.0551, 0.2479], ["O", "4e", 0.2498, 0.5226, 0.2543], ["O", "4e", 0.4758, 0.2485, 0.9797]]}}, "values": {"volume_Å3_per_atom": 11.54, "density_g_per_cm3": 1.29, "formation_energy_eV_per_atom": -1.373, "band_gap_eV": 4.79, "least_direct_gap_eV": 4.8, "magnetic_order": "none"}, "measured": ["The calculation began from the structure of COD 7050579 (Baber et al., New Journal of Chemistry, 2003, doi:10.1039/b302496m)."], "notes_on_the_results": {"notes": ["Relaxed H₄B₂O₄ (its formula unit is taken as H₂BO₂): space group P2_1/c, 40 atoms in the primitive cell, 11.54 Å³ per atom, 1.29 g/cm³", "Neighbours: H1 and H2 have 1 O at 0.99 Å, and face 1 O at 1.78 Å (O–H···O 162°). H3 and H4 have 1 O at 1.00 Å, and face 1 O at 1.70 to 1.71 Å (O–H···O 166°). B1 and B2 have 2 O at 1.38 Å (116° apart) and 1 B at 1.73 Å. O1, O2, O3 and O4 have 1 H at 0.99 to 1.00 Å and 1 B at 1.38 Å.", "The strongest bonds, judged by their lengths, form separate H₄B₂O₄ groups, and the shortest contact between those is H–O at 1.70 Å. Between atoms other than H it is O–O at 2.69 Å.", "DFT ends in this structure both from the starting structure and from a learned potential's guess.", "Formation energy: −1.373 eV per atom, from H₂ molecules, α-rhombohedral B (space group R-3m) and O₂ molecules.", "Magnetism: no moments survive from a start with parallel spins.", "Band gap (PBE): 4.79 eV, indirect, from a point near k = (0.11, 0, 0.13) to Γ. At their nearest, the two edges' k-points lie 0.20 Å⁻¹ apart. The least direct gap is 4.80 eV, at Γ. Here k is in the reciprocal axes of the conventional cell."], "on_the_method": {"caveats": ["Its layers, chains or molecules are all but unbound in this functional, so its volume probably depends on where the relaxation stopped."]}}, "run_times": {"this_calculation": ["The learned potential PET-MAD, first guess at the structure, which DFT may not use (40 atoms): 18 s on 4 vCPUs (AMD EPYC).", "PBE single point, 2 runs (40 atoms, 36 k-points, spin-polarised): 5 s each on 16 vCPUs (AMD EPYC).", "PBE relaxation, 5 runs (40 atoms): from 5 s (3×3×3 k-mesh, 2 steps) to 11 s (36 k-points, 14 steps) on 16 vCPUs, summing to 37 s.", "PBE single point with band energies, 2 runs (40 atoms, 3×3×3 k-mesh): 5 s (bands at 24 k-points) and 8 s (bands at 74 k-points) on 16 vCPUs (AMD EPYC).", "Together these used 17 vCPU-minutes."]}}